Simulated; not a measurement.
{"formula": "K4I2O9", "space_group": "P6_3/mmc", "property": "elastic stiffness", "method": {"name": "r²SCAN, from the stresses under small strains with the atoms relaxed, at 0 K", "program": "dft", "known_error": "In our tests of r²SCAN on semiconductors and insulators without moments, the bulk modulus was typically 6% from the measured one (167 crystals), and the shear modulus 4%, mostly too high (57)."}, "notes": ["The values leave out spin–orbit coupling.", "The remaining notes are on the crystal's structure and ground state.", "The gap in r²SCAN is typically 20 to 30% too narrow, by our tests."], "caution": "Some of these results are doubtful; see the notes after them.", "values": {"bulk_modulus_GPa": null, "shear_modulus_GPa": null, "young_modulus_GPa": null, "poisson_ratio": null, "elastically_stable": null, "elastic_constants_GPa": null, "density_g_per_cm3": 3.58}, "measured": ["Measured on K4I2O9 (phase not stated): density 3.7 g/cm³ (298 K)."], "structure": {"cell": {"a": 6.102, "c": 15.942}, "sites": [["K", "2a", 0, 0, 0], ["K", "2b", 0, 0, 0.25], ["K", "4f", "1/3", "2/3", 0.1104], ["I", "4f", "1/3", "2/3", 0.6595], ["O", "6h", 0.5315, 0.063, 0.25], ["O", "12k", 0.1828, 0.3656, 0.6066]], "relaxed_in": "r²SCAN", "starting_structure": "a measured one from the Crystallography Open Database"}, "ground_state": {"method": "r²SCAN", "program": "dft", "energy_above_hull_meV_per_atom": 0, "magnetic_order": "none"}, "notes_on_the_results": {"notes": ["A strain of about 1% moves atoms by up to 0.36 Å, too far for the stresses to be taken as linear in it, so there are no reliable elastic constants. The crystal is very soft along that motion, or unstable. Atoms of the site O2, counting that element's sites in the structure's order, move furthest, one of them roughly along [1−1−1], under the strain ε₁ = +0.3%, ε₂ = +0.8%, ε₄ = +0.8%, ε₅ = −1.3%, ε₆ = +0.9% (x along a and y in the plane of a and b).", "A linear fit to the stresses all the same gives, in GPa, C₁₁ = 61.3, C₁₂ = 22.8, C₁₃ = 27.5, C₃₃ = 36.3, C₄₄ = −4.5 (atoms relaxed under strains of about 1%, x along a and y in the plane of a and b). By those the crystal would be mechanically unstable, but such a fit can't show that it is. These numbers may be far off, and don't count as results."]}, "run_times": {"this_property": ["r²SCAN relaxation in a fixed cell for the elastic constants, 4 runs (30 atoms, 50 k-points): from 23 s (6 steps) to 60 s (12 steps) on 16 vCPUs (AMD EPYC), summing to 2.5 min."]}}